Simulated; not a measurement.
{"formula": "Mn2PaSe6", "space_group": "C2/m", "property": "relaxed structure and formation energy", "method": {"name": "r²SCAN+rVV10", "program": "dft", "known_error": "On compounds of Pa to Cm in our tests, with or without rVV10, it missed over 50 measured formation enthalpies by 0.07 to 0.08 eV per atom and 147 volumes by 2.2% on average. Its competing phases and elements may have used any of our builds. Put on one zero, their energies agreed within 0.13 meV per atom in nine of ten, but about one magnetic run in fifty ended in another state."}, "notes": ["A learned potential took the relaxation's first steps, and DFT finished it. No distortion of lower symmetry was looked for, except any that an order of spins or orbitals brings, so the crystal may be unstable against one.", "The values with spin–orbit coupling rest on a further run, with no atom moved and the spins started along c. All the others leave it out. With Pa to Cm we haven't tested the coupling's effect on the formation energy against measurement, and it can differ much between functionals and between programs.", "The hull is built from a list of measured and predicted phases of these elements, in the same method. Most of those were relaxed by a learned potential and then loosely by DFT, which in a few left the potential's cell as it was.", "In our tests the cohesive energies of 22 transition metals missed by 0.4 eV per atom on average, and a compound carries its elements' errors in proportion.", "In our tests the cohesive energies of Th to Cm missed by up to 1 eV per atom.", "The states at the Fermi level are averaged over about 0.1 eV.", "A label such as Se1 counts that element's sites, in the structure's order.", "Our list of phases has no other structure of this formula, so none was compared.", "Few compounds of Pa have been made, so a missing competing phase is likelier than usual.", "Protactinium has no stable isotope, so this crystal is radioactive.", "Without a U, r²SCAN+rVV10 can turn an insulating sulfide or selenide with moments into a metal, as r²SCAN did GaV₄S₈ in our tests, though most such metals had no gap in HSE06 either.", "r²SCAN+rVV10 can give a metal moments that are too large, or that the real one lacks, and can choose the wrong order."], "values": {"formation_energy_eV_per_atom": -0.953, "energy_above_hull_meV_per_atom": 85, "cohesive_energy_eV_per_atom": 4.29, "band_gap_eV": 0.0, "states_at_fermi_level_per_eV_per_atom": 0.47, "unenhanced_sommerfeld_coefficient_mJ_per_K2_per_mol_of_atoms": 1.1, "density_g_per_cm3": 6.16, "volume_Å3_per_atom": 24.4, "magnetic_order": "ferromagnetic", "kind_of_order_is_decided_in_this_method": true, "net_moment_μB_per_formula_unit": 7.0, "formation_energy_with_spin_orbit_eV_per_atom": -0.963, "band_gap_with_spin_orbit_eV": 0.0, "states_at_fermi_level_with_spin_orbit_per_eV_per_atom": 0.47, "dimensions_of_bonding": 2, "is_polar": false, "nearest_neighbours_Å": {"Mn–Se": 2.47, "Pa–Se": 2.74}, "neighbours": {"Mn": "6 Se at 2.47 to 2.61 Å [MnSe₆ octahedron, angles 84 to 97°]", "Pa": "6 Se (2 at 2.74 and 4 at 2.78 Å) [PaSe₆ octahedron, angles 87 to 93°]", "Se1": "3 Mn (1 at 2.47 and 2 at 2.55 Å)", "Se2": "2 Mn at 2.61 Å and 1 Pa at 2.74 Å", "Se3": "1 Mn at 2.58 Å and 2 Pa at 2.78 Å"}, "shortest_distances_of_other_pairs_Å": {"Mn–Mn": 3.61, "Mn–Pa": 3.75, "Pa–Pa": 3.83}, "lowest_mixture_of_other_formulas": [{"formula": "PaSe3", "space_group": "P2_1/m", "share_of_atoms": 0.444, "formation_energy_eV_per_atom": -1.356, "structure_is_by_analogy": true}, {"formula": "MnSe2", "space_group": "P-3m1", "share_of_atoms": 0.333, "formation_energy_eV_per_atom": -0.685, "structure_is_by_analogy": true}, {"formula": "MnSe", "space_group": "P6_3/mmc", "share_of_atoms": 0.222, "formation_energy_eV_per_atom": -0.93, "structure_is_from": "the Materials Project"}], "energy_above_that_mixture_meV_per_atom": 85}, "structure": {"cell": {"a": 13.682, "b": 3.828, "c": 8.718, "beta": 105.88}, "sites": [["Mn", "4i", 0.3297, 0, 0.6619], ["Pa", "2a", 0, 0, 0], ["Se", "4i", 0.147, 0, 0.519], ["Se", "4i", 0.2031, 0, 0.1545], ["Se", "4i", 0.476, 0, 0.2184]], "relaxed_in": "r²SCAN+rVV10", "before_relaxation": {"source": "a calculated one from the Alexandria database", "space_group": "C2/m", "cell": {"a": 15.289, "b": 3.746, "c": 8.834, "beta": 111.67}, "sites": [["Mn", "4i", 0.3301, 0, 0.6601], ["Pa", "2a", 0, 0, 0], ["Se", "4i", 0.1605, 0, 0.5219], ["Se", "4i", 0.1932, 0, 0.1629], ["Se", "4i", 0.4903, 0, 0.2286]]}}, "notes_on_the_results": {"notes": ["Through its 6 Se, Mn shares edges with 4 Mn and 2 Pa. Through its 6 Se, Pa shares edges with 4 Mn and 2 Pa.", "The strongest bonds, judged by their lengths, form layers, and the shortest contact between those is Se–Se at 3.62 Å.", "The formation energy is relative to antiferromagnetic δ-Mn (lower in r²SCAN+rVV10 than its usual form), tetragonal Pa and trigonal Se.", "The MnSe₂ in the mixture lies 50 meV per atom below a measured form, which is in space group Pa-3 (COD 1010097)."]}, "run_times": {"relaxation_and_ground_state": ["The learned potential PET-OMat, first guess at the structure, which DFT may not use (9 atoms): 10 s on 4 vCPUs (AMD EPYC).", "r²SCAN+rVV10 single point (9 atoms, 48 k-points, spin-polarised): 29 s on 4 vCPUs (Intel Xeon).", "r²SCAN+rVV10 single point, 22 runs (spin-polarised): from 9 s (9 atoms, 160 k-points, light settings) to 72 s (18 atoms, 72 k-points, light settings) on 16 vCPUs, summing to 8.0 min.", "r²SCAN+rVV10 relaxation, 14 runs (spin-polarised): from 25 s (9 atoms, 200 k-points, 4 steps) to 4.5 min (36 atoms, 60 k-points, 11 steps) on 16 vCPUs (Intel Xeon), summing to 26 min.", "r²SCAN+rVV10 single point with band energies, 2 runs (9 atoms, 640 k-points, spin-polarised): 57 s (bands at 33 k-points) and 1.7 min (bands at 282 k-points) on 16 vCPUs (Intel Xeon).", "r²SCAN+rVV10 single point with density of states (9 atoms, 96 k-points, 768-point k-mesh for the density of states, spin-polarised): 41 s on 16 vCPUs (Intel Xeon).", "r²SCAN+rVV10+SOC single point with density of states (9 atoms, 96 k-points, 768-point k-mesh for the density of states): 77 s on 16 vCPUs (Intel Xeon).", "Together these used 10 vCPU-hours."]}}